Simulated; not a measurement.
{"material": "amorphous SiO₂/largely crystalline HfO₂ with an oxide layer of 75% Sr and 25% Nb", "family": "dipole layers between amorphous silica and largely crystalline hafnia", "design": {"dopant": "Nb", "codopant": "Sr", "share": 75}, "added_cations_1e14_per_cm2": {"Nb": 1.81, "Sr": 5.44}, "method": "Learned potentials made this structure. NEP89 quenched the two films, and PET-MAD relaxed them, and then, with every mass set to 25 u, melted the middle of the stack at 5000 K, held it at 3200 K for 4.5 ps, cooled it to 1400 K in 9 ps and then to 100 K, and relaxed it. r²SCAN at 500 eV (PAW, Γ point, dipole correction) then relaxed it for up to 12 steps, towards 0.12 eV/Å. Atoms tagged 0 stayed where the potentials put them, and those tagged 2 moved as one body. The undoped stacks' and crystalline oxides' values were calculated beforehand in the DFT code, with the same PAW files. A threshold shift is the vacuum step of a blank, which is the same stack with a layer of HfO₂, less this stack's.", "check_against_measurements": "This method missed its check: for six elements, differences between mean shifts were 0.32 V off, where 0.25 was allowed and predicting no change gives 0.44. That supports a large change's direction, and not its size. The other quantities are unchecked. No measured shift was compared for Nb. Measured with Sr alone, in other stacks: the most negative of five caps of unknown dose (Kirsch et al., Applied Physics Letters, 2008), whose shifts were 0.25 to 0.6 V in size (Sivasubramani et al., VLSI Symposium 2007).", "limits": "There is no silicon channel, gate metal or fixed charge, and the layer was put at the interface by hand. The potentials have no explicit long-range electrostatics. PET-MAD's energies favour large dipoles more than r²SCAN's do, so it probably exaggerates differences between layers. The slab's free faces can set its gap. The melt's height is fixed by an assumed volume for each oxide, which the added thickness mostly repeats.", "note": "This is one small glass. Its step scatters from glass to glass by 0.6 to 1.2 V, depending on the layer, so only the mean of many is a prediction. A state's shares are as the DFT code divides it among the atoms, and another division would give other shares.", "zero_of_the_shifts": "The blank only adds HfO₂ to HfO₂, which should shift nothing, yet its vacuum step lies 0.26 ± 0.05 V from that of the stack with no layer, for an unknown cause. So the zero of these shifts is unsure by about that much, and those from the blank were mostly more negative than the measured ones.", "threshold_shift_of_all_cells_V": {"mean": -0.974, "standard_error": 0.083, "cells": 128, "mean_from_the_stack_with_no_layer": -0.709}, "r2SCAN": {"vacuum_step_hafnia_less_silica_eV": -1.834, "slab_gap_eV": 3.615, "highest_filled_state_shares": {"Si": 0.05, "O": 0.93, "Hf": 0.0, "Sr": 0.02, "Nb": 0.0}, "lowest_empty_state_shares": {"Si": 0.0, "O": 0.35, "Hf": 0.04, "Sr": 0.02, "Nb": 0.58}, "threshold_shift_V": 0.416, "largest_force_left_eV_per_angstrom": 0.098, "dopants": {"Nb": {"effective_coordination_number": 4.24, "oxygen_bond_angstrom": 1.907, "share_of_its_oxygens_on_Si": 0.22, "share_of_its_oxygens_on_Hf": 0.33}, "Sr": {"effective_coordination_number": 5.21, "oxygen_bond_angstrom": 2.519, "share_of_its_oxygens_on_Si": 0.68, "share_of_its_oxygens_on_Hf": 0.2}}, "Si_O_Si_bridges": 40, "oxygens_on_one_Si": 16, "O_O_bonds": 0}, "structure_from_the_learned_potentials": {"cell_angstrom": [10.5, 10.5, 29.0], "elements": "Si O O Si Si Si Si O O Si Si O Si O O O O O O Si O O Si O O O O Si O Si O Si O O O O O O Si O O O Si O Si O Si Si O Si O Si Si O O Si O O O O O O O Si O Si O O O O O O O O O Hf Hf Hf O O O Hf O Hf O Hf O Hf Hf Hf O O O Hf O O Hf Hf O O Hf Hf O O O Hf O O Hf O O Hf O O O O O Hf Hf O O Hf O O Hf O O Hf Hf O O O O O O O O O O O Hf O O O Sr O Sr Nb Nb Sr O O O O O O Sr O O Sr O Sr O", "tags": "0001100000110101011101100110010111110111010011111000110111100100101010101212122222122221221121121121212111221112112121221122122221112112112111221111111111111111111", "positions_angstrom": [[0.76, 0.581, 5.794], [4.452, 4.374, 7.96], [8.65, 3.185, 6.683], [4.436, 1.667, 13.48], [9.711, 4.758, 10.482], [4.683, 7.5, 6.494], [5.706, 1.906, 5.887], [0.191, 9.733, 6.501], [2.17, 0.05, 5.142], [8.631, 1.666, 6.094], [6.108, 6.986, 10.486], [4.462, 7.16, 10.258], [9.533, 9.768, 7.644], [0.038, 5.918, 13.833], [4.379, 6.017, 5.881], [0.463, 4.378, 11.581], [1.183, 1.844, 6.72], [1.672, 0.336, 10.63], [8.539, 3.99, 11.228], [8.389, 1.758, 16.132], [5.341, 3.475, 5.622], [5.759, 10.141, 9.138], [8.471, 4.599, 16.555], [3.704, 10.429, 7.397], [3.813, 7.754, 7.85], [4.092, 9.882, 11.082], [10.049, 6.407, 10.351], [9.352, 4.511, 7.287], [2.787, 3.875, 5.983], [1.134, 5.322, 12.762], [4.206, 8.718, 5.503], [10.451, 6.288, 15.433], [10.176, 9.959, 9.115], [5.523, 2.783, 13.152], [0.783, 5.198, 16.305], [6.412, 0.58, 11.6], [7.197, 1.58, 5.344], [6.441, 8.488, 11.142], [3.282, 4.27, 9.138], [6.333, 5.744, 11.411], [8.646, 0.603, 7.337], [3.964, 4.009, 10.535], [1.56, 3.396, 6.931], [2.054, 3.38, 8.476], [3.218, 7.17, 9.219], [2.293, 4.603, 13.54], [0.741, 7.423, 10.763], [3.183, 0.767, 10.878], [1.907, 7.989, 9.753], [7.62, 7.162, 7.642], [9.89, 1.242, 5.101], [4.726, 0.668, 8.427], [5.752, 9.916, 10.76], [3.352, 1.621, 12.219], [8.622, 8.436, 7.639], [0.1, 10.303, 10.659], [7.006, 6.869, 9.117], [3.912, 1.45, 9.582], [8.542, 0.865, 14.818], [9.582, 4.357, 8.883], [0.354, 4.46, 6.652], [0.185, 8.805, 11.401], [4.675, 0.869, 5.167], [4.265, 4.461, 6.336], [9.678, 0.764, 11.478], [3.661, 10.243, 5.772], [2.549, 5.728, 9.073], [8.454, 5.859, 7.058], [1.642, 6.69, 11.956], [5.608, 1.663, 7.504], [8.699, 3.316, 15.571], [6.298, 7.531, 6.755], [4.597, 0.087, 13.989], [6.45, 1.606, 23.897], [7.511, 4.916, 19.913], [5.012, 1.604, 22.371], [5.947, 1.529, 18.481], [10.267, 5.1, 22.367], [6.124, 10.353, 22.084], [8.895, 5.098, 23.835], [3.598, 6.86, 21.891], [10.262, 1.604, 22.368], [1.704, 3.354, 18.234], [5.009, 8.606, 22.377], [3.596, 10.358, 21.888], [7.597, 10.353, 23.469], [8.856, 3.344, 21.883], [3.362, 6.859, 19.716], [7.6, 6.852, 23.469], [7.6, 3.349, 23.467], [2.251, 8.647, 19.59], [6.943, 4.68, 17.018], [3.639, 8.61, 23.849], [0.83, 5.219, 18.411], [4.735, 5.154, 20.254], [8.85, 6.854, 21.884], [3.428, 10.282, 19.785], [8.959, 10.477, 19.686], [1.198, 8.605, 23.896], [10.11, 5.07, 20.237], [2.347, 6.854, 23.473], [8.831, 3.368, 19.756], [6.133, 3.352, 22.076], [10.072, 1.695, 20.157], [2.129, 10.203, 17.27], [3.28, 3.277, 19.736], [0.884, 3.352, 22.076], [6.456, 5.1, 23.897], [0.896, 1.334, 17.907], [4.703, 10.4, 18.182], [9.448, 8.611, 20.34], [2.349, 3.352, 23.47], [7.481, 1.933, 19.67], [2.192, 6.703, 17.978], [0.876, 6.854, 22.083], [4.825, 8.591, 20.185], [0.874, 10.355, 22.082], [8.829, 6.748, 19.808], [2.345, 10.355, 23.473], [8.891, 8.604, 23.839], [4.383, 5.758, 15.475], [5.924, 8.644, 18.309], [3.64, 1.605, 23.845], [3.605, 3.351, 21.887], [5.995, 5.286, 18.636], [6.125, 6.855, 22.085], [1.203, 5.102, 23.896], [10.261, 8.605, 22.369], [5.016, 5.102, 22.372], [10.442, 9.988, 18.423], [9.398, 1.608, 17.439], [1.659, 10.438, 14.071], [8.846, 10.355, 21.882], [4.795, 3.351, 18.335], [4.712, 1.573, 20.258], [6.451, 8.603, 23.899], [2.264, 1.385, 19.553], [7.198, 7.138, 18.756], [1.198, 1.608, 23.897], [7.246, 10.065, 18.768], [1.081, 8.41, 17.662], [1.497, 1.734, 16.074], [3.644, 5.103, 23.841], [8.89, 1.599, 23.842], [6.32, 3.145, 10.807], [8.882, 5.988, 15.828], [4.556, 5.089, 12.846], [4.667, 7.55, 15.398], [2.726, 0.33, 15.394], [6.976, 9.855, 13.72], [2.276, 5.112, 19.935], [3.177, 8.699, 15.493], [0.415, 7.784, 15.849], [6.091, 8.468, 16.295], [6.881, 1.69, 16.757], [4.74, 6.863, 18.181], [9.559, 2.46, 13.018], [10.202, 7.008, 18.401], [5.005, 7.678, 13.618], [2.794, 3.976, 15.892], [3.619, 2.051, 14.86], [2.845, 8.736, 12.859], [9.352, 4.32, 17.946]]}, "structure_after_r2SCAN": {"cell_angstrom": [10.5, 10.5, 29.0], "elements": "Si O O Si Si Si Si O O Si Si O Si O O O O O O Si O O Si O O O O Si O Si O Si O O O O O O Si O O O Si O Si O Si Si O Si O Si Si O O Si O O O O O O O Si O Si O O O O O O O O O Hf Hf Hf O O O Hf O Hf O Hf O Hf Hf Hf O O O Hf O O Hf Hf O O Hf Hf O O O Hf O O Hf O O Hf O O O O O Hf Hf O O Hf O O Hf O O Hf Hf O O O O O O O O O O O Hf O O O Sr O Sr Nb Nb Sr O O O O O O Sr O O Sr O Sr O", "tags": "0001100000110101011101100110010111110111010011111000110111100100101010101212122222122221221121121121212111221112112121221122122221112112112111221111111111111111111", "positions_angstrom": [[0.76, 0.581, 5.794], [4.452, 4.374, 7.96], [8.65, 3.185, 6.683], [4.219, 1.83, 13.476], [9.644, 4.813, 10.444], [4.683, 7.5, 6.494], [5.706, 1.906, 5.887], [0.191, 9.733, 6.501], [2.17, 0.05, 5.142], [8.631, 1.666, 6.094], [6.069, 7.013, 10.48], [4.42, 7.165, 10.243], [9.533, 9.768, 7.644], [-0.17, 6.125, 13.493], [4.379, 6.017, 5.881], [0.435, 4.422, 11.451], [1.183, 1.844, 6.72], [1.641, 0.347, 10.615], [8.487, 4.063, 11.228], [7.974, 2.135, 15.915], [5.341, 3.475, 5.622], [5.739, 10.166, 9.19], [8.046, 4.972, 16.139], [3.704, 10.429, 7.397], [3.813, 7.754, 7.85], [4.022, 9.931, 11.098], [9.979, 6.469, 10.283], [9.352, 4.511, 7.287], [2.787, 3.875, 5.983], [1.021, 5.432, 12.6], [4.206, 8.718, 5.503], [10.097, 6.569, 15.047], [10.178, 9.964, 9.097], [5.358, 2.886, 13.169], [0.394, 5.514, 15.98], [6.305, 0.595, 11.696], [7.197, 1.58, 5.344], [6.373, 8.502, 11.163], [3.266, 4.289, 9.123], [6.274, 5.778, 11.426], [8.646, 0.603, 7.337], [3.927, 4.046, 10.532], [1.56, 3.396, 6.931], [2.054, 3.38, 8.476], [3.186, 7.184, 9.198], [2.111, 4.721, 13.466], [0.69, 7.476, 10.644], [3.147, 0.821, 10.835], [1.854, 8.033, 9.636], [7.62, 7.162, 7.642], [9.89, 1.242, 5.101], [4.726, 0.668, 8.427], [5.69, 9.935, 10.813], [3.225, 1.716, 12.158], [8.622, 8.436, 7.639], [0.061, 10.348, 10.621], [6.995, 6.885, 9.124], [3.891, 1.483, 9.55], [8.325, 1.086, 14.775], [9.582, 4.357, 8.883], [0.354, 4.46, 6.652], [0.168, 8.844, 11.359], [4.675, 0.869, 5.167], [4.265, 4.461, 6.336], [9.638, 0.821, 11.413], [3.661, 10.243, 5.772], [2.521, 5.741, 9.045], [8.454, 5.859, 7.058], [1.636, 6.747, 11.804], [5.608, 1.663, 7.504], [8.305, 3.63, 15.246], [6.298, 7.531, 6.755], [4.267, 0.264, 14.068], [5.928, 1.978, 23.493], [7.022, 5.235, 19.435], [4.49, 1.977, 21.967], [5.468, 1.909, 18.128], [9.746, 5.472, 21.963], [5.602, 10.726, 21.68], [8.373, 5.471, 23.431], [3.076, 7.232, 21.488], [9.74, 1.976, 21.964], [1.207, 3.721, 17.955], [4.488, 8.978, 21.973], [3.074, 10.73, 21.485], [7.075, 10.725, 23.065], [8.334, 3.717, 21.48], [2.878, 7.234, 19.34], [7.078, 7.225, 23.065], [7.079, 3.722, 23.063], [1.733, 8.97, 19.274], [6.516, 5.093, 16.583], [3.117, 8.982, 23.445], [0.36, 5.602, 18.064], [4.26, 5.54, 19.835], [8.328, 7.227, 21.481], [2.896, 10.636, 19.316], [8.487, 10.84, 19.285], [0.676, 8.977, 23.492], [9.609, 5.427, 19.843], [1.825, 7.227, 23.07], [8.357, 3.696, 19.298], [5.611, 3.725, 21.672], [9.612, 2.039, 19.791], [1.762, 10.595, 17.232], [2.8, 3.665, 19.386], [0.362, 3.724, 21.672], [5.934, 5.473, 23.493], [0.424, 1.714, 17.688], [4.254, 10.786, 17.748], [8.962, 8.979, 19.929], [1.827, 3.725, 23.066], [6.976, 2.302, 19.344], [1.735, 7.057, 17.609], [0.354, 7.227, 21.679], [4.32, 8.997, 19.783], [0.352, 10.728, 21.679], [8.356, 7.103, 19.401], [1.823, 10.728, 23.069], [8.369, 8.977, 23.436], [4.065, 5.942, 15.458], [5.472, 9.042, 17.977], [3.118, 1.977, 23.441], [3.084, 3.723, 21.484], [5.509, 5.654, 18.186], [5.603, 7.228, 21.682], [0.682, 5.474, 23.492], [9.739, 8.978, 21.965], [4.494, 5.474, 21.968], [9.919, 10.345, 17.952], [8.872, 2.132, 17.329], [1.347, 10.725, 13.989], [8.325, 10.728, 21.478], [4.307, 3.727, 17.941], [4.215, 1.935, 19.851], [5.929, 8.976, 23.495], [1.769, 1.786, 19.308], [6.696, 7.509, 18.431], [0.676, 1.98, 23.494], [6.777, 10.472, 18.376], [0.654, 8.757, 17.252], [1.095, 2.024, 15.873], [3.122, 5.476, 23.437], [8.368, 1.972, 23.438], [6.266, 3.19, 10.852], [8.503, 6.299, 15.337], [4.394, 5.25, 12.763], [4.178, 7.747, 15.336], [2.422, 0.594, 15.313], [6.708, 10.02, 13.886], [1.789, 5.503, 19.597], [2.687, 8.95, 15.542], [-0.005, 8.091, 15.438], [5.688, 8.756, 15.986], [6.429, 2.079, 16.408], [4.259, 7.289, 17.779], [9.587, 2.491, 12.975], [9.753, 7.406, 18.016], [4.432, 7.808, 13.546], [2.439, 4.216, 15.759], [3.327, 2.296, 14.782], [2.444, 8.974, 12.758], [8.893, 4.783, 17.552]]}, "run_times": ["melt and quench of 2 cells with the learned potential PET-MAD, 64 runs (163 atoms): 3,030 to 8,620 s each on 4 vCPUs (AMD EPYC, Intel Xeon).", "r²SCAN relaxation, 128 runs (163 atoms): 146 to 1,236 s each on 16 vCPUs (AMD EPYC, Intel Xeon).", "HSE06 single point, 4 runs (163 atoms): 432 to 804 s each on 16 vCPUs (AMD EPYC)."]}